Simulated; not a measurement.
{"formula": "Bi2Ga4O9", "space_group": "Pbam", "property": "relaxed structure and ground state", "method": {"name": "optB86b-vdW", "program": "VASP 6.6.1", "in_general": "The crystal is relaxed with density functional theory in VASP, a plane-wave PAW code, using optB86b-vdW, a nonlocal van der Waals functional, with spin. DFT starts from a learned potential's guess (PET-MAD or PET-OMat) where that lies near the starting structure, and from the starting structure too where the guess goes far. A few collinear magnetic orders are tried wherever a moment survives, and the relaxation keeps the starting symmetry unless such an order lowers it. All this is at 0 K, for perfectly ordered crystals, without zero-point energy, spin–orbit coupling or a Hubbard U. VASP gives the energies, forces and stresses, and our own optimiser moves the atoms and the cell, with the stress corrected for the finite cutoff.", "caveats": ["Spin–orbit coupling, which is left out, may narrow this gap. In our tests on 266 insulators with bismuth, pooled over methods from PBE and r²SCAN to hybrids and G₀W₀, it took 0.45 eV off the gap in the median, and up to 1.7."]}, "values": {"volume_Å3_per_atom": 13.22, "density_g_per_cm3": 7.04, "formation_energy_eV_per_atom": -1.774, "band_gap_eV": 2.86, "least_direct_gap_eV": 2.88, "magnetic_order": "none"}, "structure": {"cell": {"a": 7.947, "b": 8.384, "c": 5.954}, "sites": [["Bi", "4g", 0.1705, 0.329, 0], ["Ga", "4e", 0, 0, 0.2574], ["Ga", "4h", 0.1484, 0.6649, 0.5], ["O", "2d", 0, 0.5, 0.5], ["O", "4g", 0.1505, 0.0671, 0], ["O", "4h", 0.1309, 0.0944, 0.5], ["O", "8i", 0.1288, 0.792, 0.2409]], "relaxed_in": "optB86b-vdW", "starting_structure": "a measured one from the Crystallography Open Database", "before_relaxation": {"space_group": "Pbam", "cell": {"a": 7.93, "b": 8.305, "c": 5.898}, "sites": [["Bi", "4g", 0.1744, 0.3284, 0], ["Ga", "4e", 0, 0, 0.2588], ["Ga", "4h", 0.1482, 0.6622, 0.5], ["O", "2d", 0, 0.5, 0.5], ["O", "4g", 0.1471, 0.0722, 0], ["O", "4h", 0.1341, 0.0935, 0.5], ["O", "8i", 0.1305, 0.7922, 0.2432]]}}, "measured": ["Measured at 300 K: a = 7.930 Å, b = 8.305 Å and c = 5.898 Å (Liu et al., Inorganic Chemistry, 2015; COD 4342602). The relaxed volume is 2.1% larger. In the measured cell, the relaxed fractional coordinates put every atom within 0.05 Å of its measured place."], "notes_on_the_results": {"notes": ["Relaxed Bi₂Ga₄O₉: space group Pbam, 30 atoms in the primitive cell, 13.22 Å³ per atom, 7.04 g/cm³", "Neighbours: Bi has 6 O (4 at 2.17 to 2.45 and 2 at 2.96 Å). Ga1 has 6 O (2 at 1.95 and 4 at 2.02 Å) [GaO₆ octahedron, angles 82 to 98°]. Ga2 has 4 O (1 at 1.82, 1 at 1.85 and 2 at 1.88 Å) [GaO₄ tetrahedron, angles 105 to 112°]. O1 has 2 Ga at 1.82 Å (180° apart). O2 has 2 Ga at 2.02 Å and 2 Bi at 2.20 and 2.45 Å. O3 has 3 Ga (1 at 1.85 and 2 at 1.95 Å). O4 has 2 Ga at 1.88 and 2.02 Å and 2 Bi at 2.17 and 2.96 Å. The shortest Ga–Ga distance is 2.89 Å, Bi–Ga 3.36 Å and Bi–Bi 3.94 Å.", "Formation energy: −1.774 eV per atom, from rhombohedral Bi (space group R-3m), α-Ga (space group Cmce) and O₂ molecules.", "Magnetism: no moments survive from a start with parallel spins.", "Band gap (optB86b-vdW): 2.86 eV, indirect, from a point near k = (0, 0.22, 0) to the zone-boundary point k = (0, 0, 0.5). The least direct gap is 2.88 eV, at the zone-boundary point k = (0, 0, 0.5). Spin–orbit coupling, which is left out, may narrow this gap. In our tests on 266 insulators with bismuth, pooled over methods from PBE and r²SCAN to hybrids and G₀W₀, it took 0.45 eV off the gap in the median, and up to 1.7. Here k is in the reciprocal axes of the conventional cell."]}, "run_times": {"this_calculation": ["VASP, optB86b-vdW single point, 2 runs (30 atoms): 2.7 min (3×3×3 k-mesh, spin-polarised, light settings) and 3.4 min (48 k-points) on 32 vCPUs (AMD EPYC).", "The learned potential PET-OMat, finite-difference Hessian to precondition DFT's relaxation (30 atoms): 12 s on 4 vCPUs (AMD EPYC).", "VASP, optB86b-vdW relaxation (30 atoms, 3×3×3 k-mesh, 4 steps): 4.0 min on 32 vCPUs (AMD EPYC).", "VASP, optB86b-vdW single point with band energies (30 atoms, 24 k-points, bands at 88 k-points): 10 min on 32 vCPUs (AMD EPYC).", "Together these used 11 vCPU-hours."]}}